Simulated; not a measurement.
{"property": "capture of carriers at a defect's level", "host": "zinc-blende ZnTe", "formula": "ZnTe", "space_group": "F-43m", "defect": "Sn on a site of Zn", "symbol": "Sn_Zn", "level": "(+2/+1)", "series": ["Capture at the levels of Sn_Zn in zinc-blende ZnTe", "Capture at the (+2/+1) level of Sn_Zn in zinc-blende ZnTe, alone and with a neighbouring defect", "Capture at the (+2/+1) level of defects on a site of Zn in zinc-blende ZnTe", "Capture at the (+2/+1) level of Sn on a cation's site, in several hosts"], "method": "Every value is calculated by DFT, and not measured, in our plane-wave PAW DFT code. Each is under its method's name: the screened hybrid HSE06; DD-r²SCAN, which is r²SCAN with a share of 1/ε∞ = 0.127 of unscreened exact exchange; the middle-range hybrid HISS; or plain r²SCAN, whose gap is too narrow. The cell has 216 sites, on r²SCAN's lattice, with one mean-value k-point and smooth cutoffs centred on 330 eV (HSE06 and HISS) and 540 eV (DD-r²SCAN and r²SCAN). The defect's runs and the band edges take large frozen cores for Te. Each charge's start came from a search of many sites, shapes and spins in r²SCAN and HSE06. HSE06 relaxed those starts. To find two states that a downhill path joins, one charge's structure is then given the other charge and relaxed. Each method relaxed both states at those spins, and followed each along the line through the minima, with closed shells kept unpolarised. Lower electronic states were searched for at both minima's structures, and not at the other points. The points take a looser SCF tolerance than the default, which moved a test's energy by under 0.2 meV. Where the carrier leaves its orbital on the defect, the difference of the two curves is extended as a straight line. Levels have Kumagai and Oba's correction (Phys. Rev. B 89, 195205), and count from that method's own band edges. The ions beyond the cell are added, as a second vibration that a point charge displaces, to the relaxation energies, Huang–Rhys factors, light, barriers and cross-sections. Cross-sections follow Alkauskas, Yan and Van de Walle (Phys. Rev. B 90, 075202), on each method's anharmonic curves. All take HSE06's electron–phonon coupling with the bands within 26 meV of the edge, uncorrected for the cell's charge, and a point charge's Sommerfeld factor at HSE06's harmonic mean mass. That analysis is by our own code. There is no spin–orbit coupling, dispersion term, vibrational entropy or narrowing of the gap by vibrations.", "lab_check": {"result": "This kind missed most of the marks that were set before it was compared with measurements. Only its levels passed. The figures are HSE06's, mostly for Si, Ge and GaN, and no gate oxide or silicon nitride was checked.", "levels": "Passed in HSE06 and DD-r²SCAN, and missed in the other two. 55 of 57 were found, and missed by 0.13 eV on average (10% of the gap), and by up to 0.67. DD-r²SCAN's missed by 0.13, HISS's by 0.18 and r²SCAN's by 0.28. Differences within a host missed by 0.14 eV, which is 90% of their mean size, though those over 0.2 eV had the right sign in 93% of pairs. The only three in oxides (Ga₂O₃ and ZnO) were all about 0.4 eV too shallow (34 to 71% of their depth). HSE06's gaps of GaN and AlN are 8% too narrow, and the other hybrids' 5 to 16% too wide. Oxides' gaps may be further off.", "relaxation_energies": "Missed. 20 were too large by 0.17 eV on average (53% of the measured mean), as an offset and not a factor, and the other hybrids' were larger still. In GaN about 0.07 eV of that comes from how the measured ones are defined. Changes within a host were good to 28%, and those over 0.1 eV had the right sign in 96% of pairs. Ten phonon energies were 37% too low, largely as they leave out the ions beyond the cell.", "light": "Missed. All 16 energies were too low, by 0.45 eV on average (17%; DD-r²SCAN's missed by 12% and HISS's by 11%) and by up to 1.3 in ZnO, though changes over 0.2 eV within a host all had the right sign. Ten widths in GaN were within 11% on average, but their order was unreliable.", "cross_sections": "Missed badly. 30 of 44 got a value. The 16 that release under three times their relaxation energy were off by a median factor of 10, and by up to 10⁵. The other 14 were off by a median factor of about 6,000, and by up to 10¹⁰ or more, nearly all too low, as were all 7 at attractive centres.", "barriers": "Missed. The cross-sections' own had a value for only 11, which missed by 0.02 eV on average, or as much as their size. Of the 16 classical barriers on the curves, 8 were under 0.1 eV, and the rest were 0.12 to 2.3 eV. So a high barrier or a small cross-section here doesn't show that the real capture is slow."}, "known_error": "A random sample, of 69 levels of 25 defects, was repeated in HSE06 in a cell about twice as large, at one k-point. In gaps over 2 eV the levels moved by 0.3% of the gap on average, the relaxation energies by 1.5% of their mean and the barriers by 5% of theirs. In narrower gaps those were 1.3%, 7% and 27%, the last mostly in a few cases. Cross-sections typically moved under twofold, but at worst by over 10⁵ (in Ge). By the later, fuller set of those repeats, about one in nine distances between the minima, and one in seven Huang–Rhys factors, moved by 10% or more. Searching 26 crossings in all coordinates changed their barriers by about 20% of their mean, and lowered 5 by over 0.1 eV. In a small cell, VASP's HSE06 repeated 172 sums of the two relaxation energies to 0.3% of their mean in the wider gaps, and to 0.5% in the narrower. In one more it ended in another electronic state, and was 55% higher. A barrier that rests on an extended curve is rough. Searching 47 defects again, with three times the random moves, found a state that was over 0.1 eV lower at 5 of their 154 stable charges (3%), all in oxides.", "definitions": "Q is the mass-weighted distance along the straight line from the higher charge's minimum (x = 0) to the lower's (x = 1). A charge's relaxation energy is its energy at the other's structure above its own minimum. Its phonon energy is from the cell's curvature along Q about that minimum, and its Huang–Rhys factor counts the phonons in its relaxation. A barrier on the curves is the least classical energy at which the two states meet, with the carrier at its band's edge. Tunnelling or a crossing off the line can make a real activation energy far lower, and a repulsive centre's field adds to it. Marcus's is (released − λ)²/4λ, for the mean relaxation energy λ, where the two are within twofold. A capture is inverted if it releases more than the final charge's relaxation energy. Light's energies are vertical ones, between the level and that band's edge. They're given where they lie in the gap and both charges keep the carrier on the defect, and don't show that it glows. A width is at half height, for a Gaussian. It takes one vibration along the line for all those in the cell, and so is narrower than they would give wherever soft and stiff ones both take part. A cross-section is for direct capture by many phonons alone, into one final structure, and is the coefficient over √(3kT/m), with the density-of-states mass. It leaves out capture through excited or hydrogen-like states, other vibrations, Auger capture and light, so a real one can be far larger. The carrier is taken to be in its band, though many oxides trap holes by themselves. A host's atom between the sites, with an empty site beside it, has sometimes just swung aside by about 1 Å, with its bonds whole. A small v is a vacancy.", "band_gap_eV": {"HSE06": 2.24, "DD-r²SCAN": 2.49, "HISS": 2.63, "r²SCAN": 1.8}, "level_above_valence_band_eV": {"HSE06": 0.73, "DD-r²SCAN": 0.77, "HISS": 0.94, "r²SCAN": 0.4}, "distance_between_the_minima_u½Å": {"HSE06": 3.28, "DD-r²SCAN": 3.32, "HISS": 3.38, "r²SCAN": 3.16}, "longest_move_of_an_atom_Å": {"HSE06": 0.12, "DD-r²SCAN": 0.12, "HISS": 0.13, "r²SCAN": 0.12}, "part_of_each_relaxation_energy_from_ions_beyond_the_cell_eV": 0.04, "states": [{"charge": 2, "net_spin_μB": 0, "structure_in_HSE06": "One Sn lies on a 4-fold site of Zn, with 4 Te at 2.77 Å.", "relaxation_energy_eV": {"HSE06": 0.31, "DD-r²SCAN": 0.32, "HISS": 0.36, "r²SCAN": 0.27}, "phonon_energy_meV": {"HSE06": 15, "DD-r²SCAN": 15, "HISS": 16, "r²SCAN": 15}, "Huang_Rhys_factor": {"HSE06": 19.0, "DD-r²SCAN": 20.0, "HISS": 21.0, "r²SCAN": 18.0}}, {"charge": 1, "net_spin_μB": 1, "structure_in_HSE06": "One Sn lies on a 4-fold site of Zn, with 4 Te at 2.89 Å.", "relaxation_energy_eV": {"HSE06": 0.34, "DD-r²SCAN": 0.35, "HISS": 0.38, "r²SCAN": 0.3}, "phonon_energy_meV": {"HSE06": 15, "DD-r²SCAN": 15, "HISS": 15, "r²SCAN": 15}, "Huang_Rhys_factor": {"HSE06": 22.0, "DD-r²SCAN": 22.0, "HISS": 24.0, "r²SCAN": 20.0}}], "electron_capture": {"reaction": "Sn_Zn(+2) + e⁻ → Sn_Zn(+1)", "centre": "attractive", "energy_released_eV": {"HSE06": 1.51, "DD-r²SCAN": 1.72, "HISS": 1.69, "r²SCAN": 1.4}, "barrier_rests_on_an_extended_curve_in": "HSE06, DD-r²SCAN, HISS and r²SCAN", "Marcus's_barrier_eV": {"HSE06": 1.08, "DD-r²SCAN": 1.43, "HISS": 1.2, "r²SCAN": 1.06}, "emitted_light_eV": {"HSE06": 1.17, "DD-r²SCAN": 1.37, "HISS": 1.31, "r²SCAN": 1.09}, "its_width_at_0_K_eV": {"HSE06": 0.18, "DD-r²SCAN": 0.18, "HISS": 0.19, "r²SCAN": 0.17}, "absorbed_light_that_frees_the_carrier_eV": {"HSE06": 1.83, "DD-r²SCAN": 2.04, "HISS": 2.05, "r²SCAN": 1.67}, "doubts_on_the_cross_section": "In HSE06 the capture releases over three times its relaxation energy, where one vibration gives far too little, and other routes usually take over. An attractive centre often captures much faster through its hydrogen-like states.", "direct_multiphonon_cross_section_at_300_K_cm²": {"HSE06": "under 1e-24", "DD-r²SCAN": "under 1e-24", "HISS": "under 1e-24", "r²SCAN": "under 1e-24"}, "in_HSE06": {"coupling_eV_per_u½Å": 0.018, "coupling_taken_at": "Sn_Zn(+1)", "Sommerfeld_factor_at_300_K": 11.0}}, "hole_capture": {"reaction": "Sn_Zn(+1) + h⁺ → Sn_Zn(+2)", "centre": "repulsive", "energy_released_eV": {"HSE06": 0.73, "DD-r²SCAN": 0.77, "HISS": 0.94, "r²SCAN": 0.4}, "barrier_on_the_curves_eV": {"r²SCAN": 0.02}, "Marcus's_barrier_eV": {"HSE06": 0.13, "DD-r²SCAN": 0.14, "HISS": 0.22, "r²SCAN": 0.01}, "emitted_light_eV": {"HSE06": 0.42, "DD-r²SCAN": 0.45, "HISS": 0.58, "r²SCAN": 0.13}, "its_width_at_0_K_eV": {"HSE06": 0.16, "DD-r²SCAN": 0.16, "HISS": 0.17}, "absorbed_light_that_frees_the_carrier_eV": {"HSE06": 1.07, "DD-r²SCAN": 1.12, "HISS": 1.32, "r²SCAN": 0.71}, "doubts_on_the_cross_section": "The coupling along the line is very weak, as it is where symmetry forbids it, so other vibrations, or a band just past the edge, may carry the capture. With the coupling at Sn_Zn(+1) instead, HSE06 gives 1.3e-22 cm².", "direct_multiphonon_cross_section_at_300_K_cm²": {"HSE06": 2.5e-21, "DD-r²SCAN": 9.8e-22, "HISS": 4.6e-23, "r²SCAN": 3e-19}, "its_range_among_the_hybrids_in_decades": 1.7, "in_HSE06": {"coupling_eV_per_u½Å": 0.0003, "coupling_taken_at": "Sn_Zn(+2)", "Sommerfeld_factor_at_300_K": 0.032, "coefficient_at_300_K_cm³_per_s": 3.4e-14, "cross_section_cm²": {"150 K": 2.5e-23, "450 K": 2e-20}, "its_activation_energy_near_300_K_eV": 0.15}}, "agreement_between_methods": {"the_level_lies": {"in the gap's lower half": "HSE06, DD-r²SCAN, HISS and r²SCAN"}, "the_lower_barrier_on_the_curves_is": {"the hole's": "HSE06, DD-r²SCAN, HISS and r²SCAN"}, "the_electron's_capture_is": {"inverted": "HSE06, DD-r²SCAN, HISS and r²SCAN"}, "the_hole's_capture_is": {"inverted": "HSE06, DD-r²SCAN, HISS and r²SCAN"}, "range_of_λ_among_the_hybrids_as_percent_of_its_mean": 12}, "atoms_in_HSE06": {"orbital_that_takes_the_carrier": "By Löwdin's projections at x = 0.5 and one k-point, which can make like atoms differ, it has 26% on Sn1 (mostly s), 15% on Te1 (mostly p), 15% on Te3 (mostly p), 15% on Te2 (mostly p) and 14% on Te4 (mostly p), and 3% on the half of the atoms that is furthest from the defect.", "bonds_and_near_distances_that_change_most_Å_from_+2_to_+1": ["Te1–Sn1 2.773 → 2.892", "Te2–Sn1 2.773 → 2.892", "Te3–Sn1 2.773 → 2.892", "Te4–Sn1 2.774 → 2.890", "Te1–Zn1 2.737 → 2.676", "Zn2–Te3 2.738 → 2.676"], "columns": "atom | place at x = 0, in Å from the defect's middle | move to x = 1, in Å | moments at x = 0 and 1, in μB | Bader charges likewise", "nearest_atoms": ["Sn1 | 0.00 0.00 0.00 | 0.01 0.00 0.01 | 0.00 0.15 | 0.86 0.78", "Te1 | 1.60 1.59 1.60 | 0.07 0.07 0.07 | 0.00 0.17 | -0.53 -0.59", "Te2 | -1.60 -1.60 1.60 | -0.07 -0.07 0.07 | 0.00 0.16 | -0.53 -0.59", "Te3 | 1.60 -1.60 -1.60 | 0.07 -0.07 -0.07 | 0.00 0.16 | -0.53 -0.59", "Te4 | -1.60 1.60 -1.60 | -0.06 0.06 -0.06 | 0.00 0.16 | -0.53 -0.59", "Zn1 | 3.13 3.13 -0.07 | 0.00 0.00 0.04 | 0.00 0.00 | 0.64 0.64", "Zn2 | -0.07 -3.13 -3.13 | 0.04 0.00 0.00 | 0.00 0.00 | 0.64 0.64"]}, "curves_in_HSE06": {"columns": "x | Q in u½Å | the cell's energy in eV above its own minimum, of Sn_Zn(+2) | of Sn_Zn(+1). Brackets mark a point that the curve leaves out, as one charge's electrons are changing their state there or before it, and a dash one that wasn't obtained.", "points": ["-2.54 | -8.33 | 2.635 | –", "-1.94 | -6.37 | 1.429 | (2.912)", "-1.33 | -4.37 | 0.627 | 1.792", "-0.69 | -2.25 | 0.156 | 0.903", "0.00 | 0.00 | 0.000 | 0.304", "0.25 | 0.82 | 0.018 | 0.168", "0.50 | 1.64 | 0.072 | 0.074", "0.75 | 2.46 | 0.159 | 0.018", "1.00 | 3.28 | 0.277 | 0.000", "1.69 | 5.54 | 0.746 | 0.131", "2.49 | 8.15 | 1.512 | 0.583", "3.34 | 10.94 | (2.541) | 1.382", "4.27 | 13.99 | (3.741) | 2.582"]}, "host_crystal": {"primitive_cell_Å": ["3.0570 -3.0570 0.0000", "-3.0570 0.0000 -3.0570", "3.0570 3.0570 0.0000"], "supercell_matrix": [[-3, -6, -3], [-3, 0, 3], [-3, 0, -3]], "nearest_image_Å": 18.3, "means_over_directions_in_r²SCAN": {"optical_permittivity": 7.84, "static_permittivity": 10.5, "mean_longitudinal_optical_phonon_meV": 25}, "masses_of_one_band_and_valley_in_HSE06": {"electron": {"density_of_states": 0.12, "harmonic_mean": 0.12}, "hole": {"density_of_states": 0.73, "harmonic_mean": 0.23}}}, "run_times": ["HSE06 relaxation and search for lower electronic states in our DFT code, 3 runs (216 atoms): 30 to 37 s each on one H100.", "HSE06 in our DFT code: both charges' relaxations, the points of both curves, and the searches for lower electronic states (216 atoms): 327 s on one H100.", "HSE06 relaxation of the perfect supercell, and band edges in the primitive cell, in our DFT code (216 atoms): 14 s on one H100.", "HSE06 electron–phonon couplings with the band edges in our DFT code (216 atoms): 254 s on one H100.", "DD-r²SCAN in our DFT code: both charges' relaxations, the points of both curves, and the searches for lower electronic states (216 atoms): 732 s on one H100.", "DD-r²SCAN relaxation of the perfect supercell, and band edges in the primitive cell, in our DFT code (216 atoms): 34 s on one H100.", "HISS in our DFT code: both charges' relaxations, the points of both curves, and the searches for lower electronic states (216 atoms): 347 s on one H100.", "HISS relaxation of the perfect supercell, and band edges in the primitive cell, in our DFT code (216 atoms): 26 s on one H100.", "r²SCAN in our DFT code: both charges' relaxations, the points of both curves, and the searches for lower electronic states (216 atoms): 4,491 s on 32 vCPUs (Intel Xeon 6975P-C).", "r²SCAN relaxation of the perfect supercell, and band edges in the primitive cell, in our DFT code (216 atoms): 102 s on 32 vCPUs (AMD EPYC 9755)."]}